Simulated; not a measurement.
{"material": "amorphous SiO₂/largely crystalline HfO₂ with an oxide layer of 50% Mg and 50% Sr, at 10.9×10¹⁴ cations/cm²", "family": "thinner and thicker dipole layers between amorphous silica and largely crystalline hafnia", "design": {"dopant": "Mg", "codopant": "Sr", "share": 50, "cations": 12}, "added_cations_1e14_per_cm2": {"Mg": 5.44, "Sr": 5.44}, "method": "Learned potentials made this structure. NEP89 quenched the two films, and PET-MAD relaxed them, and then, with every mass set to 25 u, melted the middle of the stack at 5000 K, held it at 3200 K for 4.5 ps, cooled it to 1400 K in 9 ps and then to 100 K, and relaxed it. r²SCAN at 500 eV (PAW, Γ point, dipole correction) then relaxed it for up to 12 steps, towards 0.12 eV/Å. Atoms tagged 0 stayed where the potentials put them, and those tagged 2 moved as one body. The undoped stacks' and crystalline oxides' values were calculated beforehand in the DFT code, with the same PAW files. A threshold shift is the vacuum step of a blank, which is the same stack with a layer of HfO₂, less this stack's. The blank's layer has as many cations as this one. What HSE06 adds to the blank is taken from a blank with eight. No cell was tested for whether bonds still join the silica to the hafnia.", "check_against_measurements": "At this dose the method failed its check. With La, Al and Y, mean shifts from the blank were 0.37 V off, where predicting no shift gives 0.29, though the three came out in the measured order. From the stack with no layer, which wasn't the check's zero, they were 0.20 V off. The measured values were interpolated or scaled from other doses, and the other elements and quantities are unchecked at this one. Measured with Mg alone, in other stacks: −0.2 V (Ritzenthaler et al., ICICDT 2015) and −0.5 V (Sato et al., VLSI Symposium 2008), both at unknown doses. Measured with Sr alone, in other stacks: the most negative of five caps of unknown dose (Kirsch et al., Applied Physics Letters, 2008), whose shifts were 0.25 to 0.6 V in size (Sivasubramani et al., VLSI Symposium 2007).", "limits": "There is no silicon channel, gate metal or fixed charge, and the layer was put at the interface by hand. The potentials have no explicit long-range electrostatics. PET-MAD's energies favour large dipoles more than r²SCAN's do, so it probably exaggerates differences between layers. The slab's free faces can set its gap. The melt's height is fixed by an assumed volume for each oxide, which the added thickness mostly repeats.", "note": "This is one small glass. Its step scatters from glass to glass by 0.6 to 1.2 V, depending on the layer, so only the mean of many is a prediction. A state's shares are as the DFT code divides it among the atoms, and another division would give other shares.", "zero_of_the_shifts": "The blank only adds HfO₂ to HfO₂, which should shift nothing, yet its vacuum step lies 0.41 ± 0.05 V from that of the stack with no layer, for an unknown cause. So the zero of these shifts is unsure by about that much, and those from the blank were mostly more negative than the measured ones.", "threshold_shift_of_all_cells_V": {"mean": -1.234, "standard_error": 0.091, "cells": 128, "mean_from_the_stack_with_no_layer": -0.824}, "r2SCAN": {"vacuum_step_hafnia_less_silica_eV": 0.696, "slab_gap_eV": 3.278, "highest_filled_state_shares": {"Si": 0.0, "O": 0.95, "Hf": 0.05, "Mg": 0.0, "Sr": 0.0}, "lowest_empty_state_shares": {"Si": 0.22, "O": 0.66, "Hf": 0.0, "Mg": 0.08, "Sr": 0.04}, "threshold_shift_V": -2.42, "largest_force_left_eV_per_angstrom": 0.047, "dopants": {"Mg": {"effective_coordination_number": 4.32, "oxygen_bond_angstrom": 2.032, "share_of_its_oxygens_on_Si": 0.88, "share_of_its_oxygens_on_Hf": 0.25}, "Sr": {"effective_coordination_number": 5.33, "oxygen_bond_angstrom": 2.55, "share_of_its_oxygens_on_Si": 0.77, "share_of_its_oxygens_on_Hf": 0.31}}, "Si_O_Si_bridges": 36, "oxygens_on_one_Si": 24, "O_O_bonds": 0}, "structure_from_the_learned_potentials": {"cell_angstrom": [10.5, 10.5, 30.0], "elements": "Si Si O O Si O O Si O Si Si Si O O O O Si Si O O O O Si O O O O O Si O Si O O O O O Si O Si O Si O O O O O O O O O Si O Si Si Si Si O Si O O O O O Si Si O O O O O O Si O O O O O O Hf O O O O O Hf O O Hf O Hf O O Hf O O O Hf Hf O Hf Hf O O Hf O O O O Hf Hf O Hf Hf Hf O O O O Hf O O O O O O O Hf O Hf Hf O O Hf O O O O Hf Hf Hf O Hf O O Mg O O O O Sr O Mg O Mg Sr O Mg Sr O Mg O Sr O O O Sr Mg Sr", "tags": "100111101110010111010010101001011010100111000111111010001110000100111010112212212112222221111121121222211212222121211112221111112122212121211122111111111111111111111111", "positions_angstrom": [[1.002, 4.516, 15.683], [10.06, 7.42, 6.492], [2.42, 7.739, 7.63], [3.74, 8.172, 10.012], [8.82, 8.599, 15.74], [0.599, 3.545, 9.553], [4.33, 4.19, 10.117], [6.4, 3.985, 7.038], [5.631, 9.89, 10.761], [2.097, 1.743, 12.153], [5.665, 2.01, 16.717], [7.18, 6.887, 6.185], [9.618, 8.591, 7.543], [3.154, 2.946, 12.536], [2.889, 2.609, 8.554], [0.719, 9.547, 10.117], [0.29, 3.85, 11.126], [5.986, 5.893, 12.457], [6.654, 5.325, 6.095], [8.299, 8.349, 14.184], [2.307, 5.9, 5.834], [6.117, 7.909, 5.455], [4.657, 8.683, 11.272], [0.992, 3.598, 7.028], [9.617, 7.684, 11.226], [8.722, 7.001, 5.626], [9.209, 3.959, 11.276], [6.251, 1.048, 8.602], [8.091, 9.01, 7.908], [1.591, 5.84, 14.917], [3.432, 8.661, 8.48], [2.357, 1.019, 10.708], [2.106, 0.615, 13.287], [0.709, 1.144, 8.475], [2.371, 9.066, 14.873], [4.889, 4.062, 7.607], [6.794, 1.787, 13.977], [2.571, 5.163, 8.309], [4.986, 8.916, 6.08], [9.508, 10.355, 11.997], [1.63, 0.202, 9.475], [6.751, 5.23, 11.217], [0.806, 8.001, 5.587], [0.138, 6.085, 7.252], [6.625, 2.439, 6.457], [6.455, 0.8, 17.422], [7.327, 1.569, 10.749], [1.864, 4.464, 17.153], [0.625, 2.437, 11.957], [8.379, 1.917, 13.625], [2.291, 9.497, 13.327], [2.778, 10.134, 8.473], [10.354, 9.083, 11.447], [1.266, 2.675, 8.363], [3.678, 4.028, 8.674], [6.469, 0.862, 6.977], [1.023, 8.734, 12.638], [4.388, 3.55, 13.568], [5.709, 2.704, 13.12], [7.447, 4.266, 8.237], [7.717, 10.283, 6.921], [4.834, 8.659, 7.686], [3.55, 8.438, 5.393], [6.778, 0.273, 9.957], [1.484, 5.181, 7.083], [7.299, 7.582, 7.671], [1.193, 5.062, 11.635], [7.818, 9.581, 9.408], [9.99, 7.503, 15.857], [5.354, 0.035, 6.052], [3.689, 9.165, 12.507], [2.321, 7.546, 6.015], [1.61, 0.774, 17.018], [0.066, 2.549, 18.714], [3.698, 4.334, 24.556], [6.143, 7.829, 24.604], [9.877, 4.57, 15.779], [6.463, 6.077, 22.791], [7.58, 0.829, 23.071], [2.425, 4.137, 20.869], [3.742, 6.074, 22.595], [0.406, 9.552, 18.986], [2.771, 8.079, 20.781], [8.997, 9.576, 22.595], [7.581, 4.328, 23.077], [8.951, 7.829, 24.552], [3.697, 0.83, 24.547], [2.332, 7.826, 23.073], [6.138, 0.824, 24.596], [1.297, 4.138, 19.19], [7.699, 2.527, 19.081], [2.736, 2.549, 18.824], [9.431, 9.584, 20.521], [7.849, 7.676, 20.755], [8.945, 0.831, 24.548], [8.191, 9.586, 18.946], [1.485, 7.907, 19.279], [10.245, 6.076, 24.18], [10.431, 7.821, 20.763], [2.332, 4.328, 23.078], [4.996, 9.575, 24.175], [6.462, 2.579, 22.789], [1.217, 9.577, 22.793], [6.633, 4.383, 19.18], [4.675, 8.522, 16.391], [6.142, 4.324, 24.607], [5.842, 6.157, 18.303], [8.99, 2.582, 22.595], [4.994, 6.075, 24.183], [2.328, 0.829, 23.076], [3.741, 2.585, 22.597], [9.375, 6.057, 20.497], [7.583, 7.826, 23.077], [3.844, 2.677, 20.529], [1.213, 6.076, 22.786], [7.924, 0.766, 20.999], [7.833, 4.396, 20.924], [8.272, 5.911, 18.782], [9.178, 2.552, 20.467], [8.949, 4.334, 24.553], [3.745, 9.574, 22.591], [1.212, 2.577, 22.786], [10.401, 0.89, 20.599], [3.048, 9.949, 18.784], [10.312, 4.231, 20.629], [5.601, 3.41, 17.575], [3.269, 9.761, 16.766], [5.683, 9.105, 19.532], [10.244, 9.576, 24.182], [7.055, 7.743, 18.789], [0.893, 7.825, 24.603], [0.888, 0.829, 24.605], [4.994, 2.577, 24.182], [5.168, 4.07, 20.345], [0.892, 4.325, 24.603], [4.532, 5.051, 12.779], [3.701, 7.828, 24.545], [4.018, 9.723, 20.521], [10.243, 2.578, 24.18], [6.784, 0.524, 19.31], [7.633, 8.038, 16.771], [1.392, 0.877, 19.051], [6.468, 9.576, 22.783], [8.991, 6.079, 22.595], [8.524, 10.28, 13.735], [4.039, 3.741, 15.087], [4.235, 1.244, 16.376], [2.597, 0.811, 20.916], [1.294, 3.026, 15.124], [5.895, 8.518, 14.422], [6.531, 0.213, 13.843], [9.006, 1.869, 11.798], [5.118, 1.031, 20.333], [3.086, 4.778, 11.486], [8.606, 5.944, 9.742], [9.175, 10.169, 15.676], [2.684, 2.478, 16.402], [9.827, 1.904, 16.151], [2.278, 7.864, 17.397], [6.524, 3.562, 10.139], [6.684, 6.039, 13.888], [7.872, 5.606, 16.15], [6.662, 2.425, 15.475], [0.674, 6.074, 19.115], [5.462, 7.432, 11.952], [9.988, 6.471, 13.383], [1.347, 7.569, 15.766], [3.973, 5.854, 16.724]]}, "structure_after_r2SCAN": {"cell_angstrom": [10.5, 10.5, 30.0], "elements": "Si Si O O Si O O Si O Si Si Si O O O O Si Si O O O O Si O O O O O Si O Si O O O O O Si O Si O Si O O O O O O O O O Si O Si Si Si Si O Si O O O O O Si Si O O O O O O Si O O O O O O Hf O O O O O Hf O O Hf O Hf O O Hf O O O Hf Hf O Hf Hf O O Hf O O O O Hf Hf O Hf Hf Hf O O O O Hf O O O O O O O Hf O Hf Hf O O Hf O O O O Hf Hf Hf O Hf O O Mg O O O O Sr O Mg O Mg Sr O Mg Sr O Mg O Sr O O O Sr Mg Sr", "tags": "100111101110010111010010101001011010100111000111111010001110000100111010112212212112222221111121121222211212222121211112221111112122212121211122111111111111111111111111", "positions_angstrom": [[1.117, 4.28, 15.415], [10.06, 7.42, 6.492], [2.42, 7.739, 7.63], [3.741, 8.116, 9.979], [8.882, 8.412, 15.48], [0.562, 3.538, 9.526], [4.322, 4.175, 10.117], [6.4, 3.985, 7.038], [5.613, 9.856, 10.706], [2.09, 1.699, 12.16], [5.711, 1.699, 16.53], [7.18, 6.887, 6.185], [9.618, 8.591, 7.543], [3.205, 2.87, 12.467], [2.889, 2.609, 8.554], [0.71, 9.473, 9.981], [0.299, 3.835, 11.105], [6.018, 5.845, 12.38], [6.654, 5.325, 6.095], [8.39, 8.263, 13.902], [2.307, 5.9, 5.834], [6.117, 7.909, 5.455], [4.664, 8.634, 11.227], [0.992, 3.598, 7.028], [9.586, 7.634, 11.056], [8.722, 7.001, 5.626], [9.224, 3.965, 11.281], [6.251, 1.048, 8.602], [8.091, 9.01, 7.908], [1.655, 5.615, 14.628], [3.432, 8.661, 8.48], [2.319, 0.979, 10.699], [2.06, 0.512, 13.231], [0.709, 1.144, 8.475], [2.314, 8.865, 14.703], [4.889, 4.062, 7.607], [6.849, 1.714, 13.829], [2.571, 5.163, 8.309], [4.986, 8.916, 6.08], [9.543, 10.321, 11.844], [1.614, 0.182, 9.456], [6.757, 5.2, 11.12], [0.806, 8.001, 5.587], [0.138, 6.085, 7.252], [6.625, 2.439, 6.457], [6.554, 0.448, 17.087], [7.338, 1.542, 10.729], [1.956, 4.256, 16.888], [0.637, 2.428, 11.931], [8.442, 1.841, 13.532], [2.255, 9.395, 13.201], [2.778, 10.134, 8.473], [10.343, 9.016, 11.308], [1.266, 2.675, 8.363], [3.678, 4.028, 8.674], [6.469, 0.862, 6.977], [1.019, 8.643, 12.458], [4.464, 3.466, 13.469], [5.797, 2.671, 12.951], [7.447, 4.266, 8.237], [7.717, 10.283, 6.921], [4.834, 8.659, 7.686], [3.55, 8.438, 5.393], [6.771, 0.25, 9.95], [1.484, 5.181, 7.083], [7.299, 7.582, 7.671], [1.202, 5.058, 11.565], [7.82, 9.578, 9.398], [9.999, 7.253, 15.571], [5.354, 0.035, 6.052], [3.683, 9.119, 12.428], [2.321, 7.546, 6.015], [1.702, 0.536, 16.781], [0.206, 2.299, 18.452], [3.884, 4.074, 24.257], [6.33, 7.568, 24.305], [9.994, 4.308, 15.533], [6.649, 5.816, 22.493], [7.766, 0.568, 22.772], [2.617, 3.889, 20.562], [3.928, 5.813, 22.296], [0.531, 9.312, 18.724], [2.946, 7.815, 20.497], [9.183, 9.316, 22.296], [7.767, 4.068, 22.779], [9.137, 7.569, 24.253], [3.883, 0.569, 24.248], [2.518, 7.566, 22.774], [6.324, 0.564, 24.298], [1.442, 3.899, 18.934], [7.859, 2.249, 18.749], [2.868, 2.301, 18.525], [9.565, 9.333, 20.233], [8.004, 7.432, 20.47], [9.131, 0.57, 24.249], [8.326, 9.308, 18.64], [1.604, 7.666, 19.057], [10.431, 5.816, 23.882], [10.576, 7.578, 20.505], [2.518, 4.068, 22.779], [5.183, 9.314, 23.876], [6.648, 2.318, 22.49], [1.403, 9.317, 22.494], [6.75, 4.095, 18.929], [4.667, 8.249, 16.148], [6.328, 4.063, 24.308], [6.008, 5.85, 17.976], [9.177, 2.322, 22.296], [5.18, 5.815, 23.884], [2.514, 0.568, 22.777], [3.928, 2.324, 22.298], [9.543, 5.798, 20.213], [7.769, 7.566, 22.778], [4.031, 2.437, 20.218], [1.399, 5.816, 22.487], [8.078, 0.502, 20.68], [8.015, 4.117, 20.608], [8.424, 5.681, 18.502], [9.329, 2.304, 20.17], [9.135, 4.074, 24.254], [3.931, 9.314, 22.292], [1.398, 2.317, 22.487], [10.558, 0.642, 20.348], [3.152, 9.674, 18.532], [10.483, 3.971, 20.364], [5.571, 2.968, 17.542], [3.278, 9.53, 16.531], [5.818, 8.823, 19.249], [10.43, 9.316, 23.883], [7.192, 7.488, 18.534], [1.08, 7.564, 24.304], [1.074, 0.568, 24.306], [5.18, 2.317, 23.883], [5.363, 3.843, 20.18], [1.078, 4.064, 24.304], [4.583, 4.995, 12.73], [3.887, 7.567, 24.247], [4.178, 9.471, 20.242], [10.429, 2.317, 23.881], [6.938, 0.266, 18.992], [7.67, 7.842, 16.466], [1.527, 0.631, 18.837], [6.654, 9.315, 22.485], [9.177, 5.818, 22.296], [8.578, 10.207, 13.582], [4.148, 3.609, 14.993], [4.299, 0.959, 16.092], [2.77, 0.575, 20.624], [1.455, 2.793, 14.871], [6.015, 8.441, 14.332], [6.576, 0.149, 13.642], [9.055, 1.825, 11.72], [5.273, 0.77, 19.997], [3.087, 4.782, 11.5], [8.605, 5.889, 9.671], [9.273, 9.973, 15.486], [2.809, 2.288, 16.262], [10.001, 1.681, 16.003], [2.314, 7.612, 17.149], [6.498, 3.49, 10.183], [6.77, 5.961, 13.775], [8.002, 5.385, 15.971], [6.658, 2.31, 15.329], [0.807, 5.83, 18.864], [5.475, 7.382, 11.891], [9.944, 6.313, 13.18], [1.363, 7.298, 15.546], [4.058, 5.766, 16.506]]}, "run_times": ["melt and quench of 2 cells with the learned potential PET-MAD, 64 runs (168 atoms): 3,238 to 5,884 s each on 4 vCPUs (AMD EPYC, Intel Xeon).", "r²SCAN relaxation, 128 runs (168 atoms): 125 to 979 s each on 16 vCPUs (AMD EPYC, Intel Xeon).", "HSE06 single point, 4 runs (168 atoms): 448 to 914 s each on 16 vCPUs (AMD EPYC, Intel Xeon)."]}